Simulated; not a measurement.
{"material": "bilayer Ta₂Pd₃Te₅", "family": "van der Waals bilayers", "design": {"layer": "Ta2Pd3Te5"}, "joint": "bilayer Ta₂Pd₃Te₅", "method": "Two layers in vacuum, at 0 K, with their atoms and lattice relaxed in r²SCAN+rVV10 (PAW, 500 eV, and 700 eV for the lattice). They are also pressed up to 1.2 Å closer and relaxed again, and the lower minimum is kept. Stiffnesses are those between the layers' centres of mass, with each plane of atoms free to move as a whole, and that for shear is the mean of two directions. The parted layers keep the joint's lattice. Where a crystal has two unlike gaps that alternate, only one is calculated. Band gaps are found on a k-mesh, where any spin–orbit shift is r²SCAN's, and any shift to HSE06 is interpolated from a mesh that may be coarser. Energies and forces have no spin–orbit coupling or dipole correction. No other stacking, magnetic order or charge-density wave is sought.", "check_against_measurements": {"summary": "Against the shear modes of few-layer graphene, hBN and 18 stacks of chalcogenides, measured by Raman scattering or pump and probe, the mean shear stiffness was 38% off in a change between two of them, and it met the check's bar only without Bi₂Te₃ (Zhao et al., 2014), which had been set aside beforehand. It was too low in every case, and by 26 to 62% in the tellurides, among them MnBi₂Te₄ (Bartram et al., 2022), the only magnet or ternary, and one crystal's softer direction was threefold off (Froehlicher et al., 2017). Against breathing modes the normal stiffness was too low in 17 of 20 crystals, and most of its error is from Bi₂Te₃ and MnBi₂Te₄, whose measurements others contradict. The gap was 0.15 Å wider on average than 26 bulk crystals' (Crystallography Open Database), or 0.08 Å without the four whose outermost atoms are pnictogens. The work of separation missed its bar, and at 0.19 J/m² off in a change did no better than predicting none.", "properties": {"shear stiffness": {"bar": "met", "least_change_taken_as_resolved": "40%"}, "normal stiffness": {"bar": "missed, with an error in a change of 76% on all 20 crystals, against a bar of 28%, and 104% for predicting no change", "least_change_taken_as_resolved": "80%"}, "gap between the layers": {"bar": "missed, with an error in a change of 0.33 Å, against a bar of 0.15, and 0.64 for predicting no change", "least_change_taken_as_resolved": "0.35 Å"}}, "failed": {"work of separation": "an error in a change of 0.19 J/m², against a bar of 0.10 and 0.19 for predicting no change"}}, "start": "The layers began as they lie in a library's structure of the crystal, in space group 62, which a learned potential had relaxed. Their gap began at 3.30 Å. Once relaxed, they were pressed 1.2 Å closer and relaxed again, which led to the same energy, within 0.002 J/m².", "spins": "The calculation has no spin polarisation.", "k_mesh": [15, 3], "values": {"normal_stiffness_GPa_per_nm": 55.1, "breathing_mode_per_cm": 22.2, "breathing_mode_share_of_rigid_motion": 1.0, "shear_stiffness_GPa_per_nm": 18.3, "shear_modes_per_cm": [11.7, 13.8], "gap_between_outermost_nuclei_angstrom": 2.918, "nearest_atoms": "Te–Te", "nearest_distance_angstrom": 3.86, "work_of_separation_J_per_m2": 0.353, "rigid_pull_angstrom_and_J_per_m2": [[-0.361, 0.053], [-0.181, 0.0113], [-0.001, 0.0], [0.179, 0.0079], [0.359, 0.0272], [0.539, 0.0524], [0.719, 0.08], [0.899, 0.1077], [1.079, 0.1342]], "one_layer_as_it_lies_in_the_joint": {"method": "HSE06 plus r²SCAN's spin–orbit shift; so small a gap may close between the mesh's points", "band_gap_eV": 0.28}, "bilayer": {"method": "r²SCAN+rVV10, as HSE06 gave no result, plus r²SCAN's spin–orbit shift", "band_gap_eV": 0}}, "structure_before_relaxing": {"lattice_angstrom": [[3.7437, 0.0, 0.0], [0.0, 18.8422, 0.0], [0.0, 0.0, 25.92]], "symbols": ["Pd", "Ta", "Te", "Pd", "Te", "Ta", "Te", "Te", "Pd", "Te", "Pd", "Te", "Ta", "Te", "Ta", "Te", "Pd", "Pd", "Te", "Te", "Pd", "Te", "Te", "Te", "Ta", "Pd", "Ta", "Pd", "Te", "Te", "Pd", "Te", "Te", "Ta", "Te", "Ta", "Pd", "Pd", "Te", "Te"], "positions_angstrom": [[2.808, 3.575, 10.176], [0.936, 1.587, 9.185], [2.808, 1.148, 11.312], [0.936, 4.273, 8.339], [0.936, 5.3, 11.22], [2.808, 6.263, 9.253], [2.808, 2.596, 7.24], [0.936, 18.083, 7.578], [2.808, 18.06, 9.483], [0.936, 6.652, 7.113], [0.936, 8.639, 8.868], [2.808, 8.662, 10.773], [0.936, 15.684, 9.098], [2.808, 16.073, 11.239], [2.808, 11.008, 9.166], [0.936, 10.569, 7.04], [2.808, 13.695, 10.012], [0.936, 12.997, 8.175], [2.808, 14.721, 7.131], [0.936, 12.017, 11.111], [0.936, 5.148, 15.908], [2.808, 6.825, 14.809], [0.936, 4.121, 18.789], [0.936, 2.769, 14.681], [2.808, 3.158, 16.822], [2.808, 5.846, 17.745], [0.936, 7.834, 16.754], [0.936, 0.782, 16.437], [2.808, 0.76, 18.342], [2.808, 8.273, 18.88], [2.808, 10.203, 17.052], [0.936, 10.181, 15.147], [0.936, 17.694, 14.608], [2.808, 17.255, 16.735], [2.808, 12.19, 18.807], [0.936, 12.579, 16.667], [0.936, 15.267, 15.744], [2.808, 14.569, 17.581], [0.936, 16.246, 18.68], [2.808, 13.542, 14.7]], "layer": [0, 0, 0, 0, 0, 0, 0, 0, 0, 0, 0, 0, 0, 0, 0, 0, 0, 0, 0, 0, 1, 1, 1, 1, 1, 1, 1, 1, 1, 1, 1, 1, 1, 1, 1, 1, 1, 1, 1, 1]}, "structure": {"lattice_angstrom": [[3.7253, 0.0, 0.0], [0.0, 18.6186, 0.0], [0.0, 0.0, 25.92]], "symbols": ["Pd", "Ta", "Te", "Pd", "Te", "Ta", "Te", "Te", "Pd", "Te", "Pd", "Te", "Ta", "Te", "Ta", "Te", "Pd", "Pd", "Te", "Te", "Pd", "Te", "Te", "Te", "Ta", "Pd", "Ta", "Pd", "Te", "Te", "Pd", "Te", "Te", "Ta", "Te", "Ta", "Pd", "Pd", "Te", "Te"], "positions_angstrom": [[2.794, 3.507, 10.345], [0.931, 1.546, 9.395], [2.794, 1.114, 11.501], [0.931, 4.204, 8.547], [0.931, 5.204, 11.379], [2.794, 6.168, 9.436], [2.794, 2.544, 7.464], [0.931, 17.828, 7.83], [2.794, 17.815, 9.71], [0.931, 6.561, 7.319], [0.931, 8.508, 9.082], [2.794, 8.522, 10.974], [0.931, 15.463, 9.346], [2.794, 15.861, 11.459], [2.794, 10.85, 9.401], [0.931, 10.428, 7.288], [2.794, 13.504, 10.254], [0.931, 12.808, 8.465], [2.794, 14.486, 7.401], [0.931, 11.847, 11.335], [0.931, 5.114, 15.667], [2.794, 6.772, 14.586], [0.931, 4.133, 18.52], [0.931, 2.757, 14.462], [2.794, 3.156, 16.575], [2.794, 5.811, 17.456], [0.931, 7.769, 16.52], [0.931, 0.804, 16.211], [2.794, 0.79, 18.091], [2.794, 8.191, 18.633], [2.794, 10.11, 16.839], [0.931, 10.096, 14.947], [0.931, 17.504, 14.42], [2.794, 17.073, 16.526], [2.794, 12.057, 18.602], [0.931, 12.451, 16.485], [0.931, 15.111, 15.576], [2.794, 14.414, 17.374], [0.931, 16.075, 18.457], [2.794, 13.414, 14.542]], "layer": [0, 0, 0, 0, 0, 0, 0, 0, 0, 0, 0, 0, 0, 0, 0, 0, 0, 0, 0, 0, 1, 1, 1, 1, 1, 1, 1, 1, 1, 1, 1, 1, 1, 1, 1, 1, 1, 1, 1, 1]}, "run_times": ["r²SCAN+rVV10 relaxation of the lattice in the DFT code, 2 runs (40 atoms): 483 to 1,520 s each on 16 vCPUs (AMD EPYC).", "r²SCAN+rVV10 relaxation, 3 runs (20 to 40 atoms): 68 to 317 s each on 16 vCPUs (AMD EPYC, Intel Xeon).", "r²SCAN+rVV10 single points, 27 runs (40 atoms): 101 to 2,026 s each on 16 vCPUs (AMD EPYC, Intel Xeon).", "r²SCAN+rVV10 band edges, 4 runs (20 to 40 atoms): 51 to 137 s each on 16 vCPUs (AMD EPYC, Intel Xeon).", "r²SCAN spin–orbit band edges, 2 runs (20 to 40 atoms): 166 to 1,157 s each on 60 vCPUs (AMD EPYC).", "HSE06 band edges (20 atoms): 1,462 s on 16 vCPUs (Intel Xeon).", "a step, with no result as it stopped with an error, 2 runs: 21 to 22 s each on 16 vCPUs (AMD EPYC)."]}